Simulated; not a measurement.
{"formula": "TlAc4I5", "space_group": "C2/m", "property": "orbital make-up of the electronic states", "method": {"name": "r²SCAN+rVV10, with Löwdin's projections of the states", "program": "our DFT code", "known_error": "In our tests on 61 crystals, our DFT code and VASP agreed within 0.05 eV on a centre and 1 point on a share nine times in ten, but another choice of orbitals often changes a share by 10 to 60% of itself, and typically moves a centre by 0.1 eV, or by 0.3 for an early metal's d and 0.7 for a metal's p."}, "notes": ["Our DFT code projects the states on free atoms' orbitals, made orthogonal by Löwdin's method, and our own script averages over energy, so counts and shares are approximate.", "A shell's centre is the mean energy of the middle 80% of its filled states, over all its element's atoms, and its marks are the means around their 10% and 90% points. Its count includes its share of the bonds, so a formally empty shell has one too.", "Energies are from the Fermi level, and states are counted down to −12 eV, or −17 for Tl 6s, Tl 6p, Ac 6d and I 5p. A shell may have gaps between its marks, so its centre is a mean and needn't be a level. Weight in a distant band can pull a mark far out, and the centre too.", "Densities of states are of both spins, and are converged to about 5%, except beside narrow peaks and in dips. Those at the Fermi level are averaged over about 0.1 eV, so beside a steep edge they take in its tail.", "The rest of the states lies in shells that aren't named, such as most elements' outer s, or in no orbital, as between the atoms. Most metals' empty p shells aren't projected on, so their neighbours' counts and shares take in part of that weight.", "The d shell of Ac is wide enough to take in part of the neighbours' states, so its weight in the filled states and at the Fermi level can be too high.", "The f shell of Ac is empty in the free atom, so its count is mixed in from other states, and its weight in the filled states and at the Fermi level depends much on the projection.", "These states are calculated without spin–orbit coupling, which would split I 5p and Tl 6p."], "values": {"filled_shells": {"Tl 6s": {"electrons_per_atom": 1.2, "centre_eV": -6.77, "lower_mark_eV": -7.3, "upper_mark_eV": -5.5}, "Tl 6p": {"electrons_per_atom": 2.4, "centre_eV": -1.32, "lower_mark_eV": null, "upper_mark_eV": -0.7}, "Ac 6d": {"electrons_per_atom": 2.1, "centre_eV": null, "lower_mark_eV": null, "upper_mark_eV": -0.2}, "Ac 5f": {"electrons_per_atom": 0.3, "centre_eV": -3.83, "lower_mark_eV": -6.2, "upper_mark_eV": -0.7}, "I 5p": {"electrons_per_atom": 5.1, "centre_eV": -4.85, "lower_mark_eV": -5.6, "upper_mark_eV": -4.2}}, "states_at_the_fermi_level_per_eV_per_atom": 0.51, "mean_states_per_eV_per_atom_in_ranges_from_the_fermi_level": {"−1.5 to 0 eV": 0.48, "−0.3 to 0 eV": 0.44, "0 to 0.3 eV": 0.53, "0 to 1.5 eV": 0.6}, "shares_at_the_fermi_level_percent": {"Ac 6d": 81, "Ac 5f": 6, "I 5p": 6, "Tl 6p": 3, "the rest": 5}, "states_at_the_fermi_level_per_eV_per_atom_of_its_element": {"Tl 6s": 0.002, "Tl 6p": 0.14, "Ac 6d": 1.03, "Ac 5f": 0.072, "I 5p": 0.057}}, "structure": {"cell": {"a": 20.308, "b": 4.691, "c": 9.443, "beta": 103.6}, "sites": [["Tl", "2a", 0, 0, 0], ["Ac", "4i", 0.1618, 0, 0.069], ["Ac", "4i", 0.4927, 0, 0.7647], ["I", "2c", 0, 0, 0.5], ["I", "4i", 0.3214, 0, 0.6634], ["I", "4i", 0.3347, 0, 0.1951]], "relaxed_in": "r²SCAN+rVV10", "starting_structure": "a calculated one from the Alexandria database"}, "ground_state": {"method": "r²SCAN+rVV10", "program": "our DFT code", "energy_above_hull_meV_per_atom": 26, "magnetic_order": "none"}, "notes_on_the_results": {"notes": ["Part of Ac 6d lies far down, among the s bands, which pull its lower mark down to −9.9 eV, and can pull its centre too, which comes out at −2.98 eV, so neither is given as a value.", "Part of Tl 6p lies far down, among the s bands, which pull its lower mark down to −7.2 eV, so that isn't given as a value.", "Within 1.5 eV of the Fermi level the density of states, per eV and atom and averaged over about 0.1 eV, is highest (1.05) at −1.20 eV. It stays above half of that from −1.43 to −1.02 eV. Within 1.5 eV of the Fermi level it is lowest (0.24) at −0.70 eV."]}, "run_times": {"this_property": ["Our DFT code, r²SCAN+rVV10 single point with density of states (10 atoms, 256 k-points, 1,575-point k-mesh for the density of states): 3.7 min on 16 vCPUs (Intel Xeon)."]}}